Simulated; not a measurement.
{"formula": "Sr6Mg2N", "space_group": "Fm-3m", "property": "electric field gradients and quadrupole couplings", "method": {"name": "r²SCAN", "program": "dft", "known_error": "In our tests on 74 crystals, none a known magnet or with a U, 83 quadrupole couplings lay typically 10% from the measured ones, but small ones can be far off, and in four salts with nearly degenerate d orbitals Fe's Mössbauer splittings were mostly 1.6 to 3 times too large."}, "notes": ["The gradients are for atoms at rest. Vzz is the tensor's principal value of largest size. A coupling is the size of eQVzz/h, for the isotope's tabulated quadrupole moment Q (Stone, IAEA, INDC(NDS)-0833, 2021).", "The gradients are those of the magnetic state, whose order, uneven filling of the orbitals or slight distortion can give a site a gradient or an asymmetry that the structure's symmetry forbids. Where it makes a site's atoms differ, the largest is given. An NQR line leaves out the hyperfine field of that order, which would split it."], "caution": "The crystal's structure or ground state is in some doubt; see the notes after the results.", "values": {"sites": {"Sr": {"Vzz_1e21_V_per_m2": -6.61, "asymmetry": 0.0, "Vzz_axis": "along ⟨100⟩ (towards a neighbouring N)", "isotope": "87Sr", "quadrupole_coupling_size_MHz": 48.8, "highest_NQR_line_MHz": 8.13}, "Mg": {"Vzz_1e21_V_per_m2": 0.0}, "N": {"Vzz_1e21_V_per_m2": 0.0}}}, "structure": {"cell": {"a": 11.061}, "sites": [["Sr", "24e", 0.2351, 0, 0], ["Mg", "8c", 0.25, 0.25, 0.25], ["N", "4a", 0, 0, 0]], "relaxed_in": "r²SCAN", "starting_structure": "a guess, made by putting other elements into another crystal's structure, and relaxing or resizing it with learned potentials"}, "ground_state": {"method": "r²SCAN", "program": "dft", "energy_above_hull_meV_per_atom": 7, "magnetic_order": "ferromagnetic"}, "notes_on_the_results": {"notes": ["Among the atoms of Sr, Vzz lies along 3 different directions.", "The remaining notes are on the crystal's structure and ground state.", "DFT often gives a metal weak moments that the real one lacks, so this one's may not be real."]}, "run_times": {"this_property": ["r²SCAN single point with electric field gradients, 2 runs (9 atoms, spin-polarised): 18 s (8×8×8 k-mesh) and 37 s (11×11×11 k-mesh) on 16 vCPUs (AMD EPYC)."]}}